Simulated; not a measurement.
{"formula": "Sn4As3P", "space_group": "P4/mmm", "property": "optical response and colour of a metal", "method": {"name": "r²SCAN", "program": "dft", "known_error": "In our tests on 21 metals, its reflectance near 633 nm missed the measured one by 4 percentage points in the median, but by 19 to 28 in copper, TiN and AuAl₂, and in an earlier test by 38 in VN."}, "notes": ["The spectrum is that of independent particles, without local fields or spin–orbit coupling. The free electrons' damping isn't calculated, but taken as 0.1 eV. The transitions between bands are smeared by 0.1 eV, and their lifetimes, which would smooth peaks and dips, are left out.", "A reflectance is a flat surface's at normal incidence, and the colour is that of its mirror reflection in daylight. They and ε are means over polarisations. The film is free-standing and has that mean ε, and the sunlight is AM1.5G. The sphere is far smaller than the wavelength, and a value for a range is a mean over photon energy.", "The lowest plasmon is taken as the first energy at which ε₁ rises through zero with an ε₂ under 2, or under 5 if that zero is sharp. The strongest peak of energy loss can lie far higher. Over 8 eV ε₁ often grazes zero, so the plasmon can be many eV wide, and another zero could have counted. Its energy hasn't been tested against measurement."], "values": {"unscreened_plasma_energy_of_free_electrons_eV": 8.63, "polarisation_of_plasmon_and_onset": "none, as they are those of the mean ε", "lowest_plasmon_eV": 16.12, "interband_onset_eV": null, "reflectance_percent": {"450 nm": 74, "550 nm": 76, "633 nm": 71, "650 nm": 69}, "permittivity_at_633_nm": {"ε1": -8.8, "ε2": 54}, "interband_ε2": {"0.5 eV": 3.1, "0.75 eV": 1.2, "1 eV": 1.0, "1.25 eV": 3.4, "1.5 eV": 17, "2 eV": 52, "3 eV": 16, "5 eV": 2.4}, "plasmonic_quality_−ε1/ε2_at_633_nm": 0.16, "colour_CIELAB": {"L*": 89, "a*": -2, "b*": 0, "C*": 2}, "sunlight_absorbed_by_an_opaque_piece_percent": 26, "daylight_through_a_10_nm_film_percent": 9, "width_of_hyperbolic_range_eV": 0.0, "absorption_of_a_small_sphere_in_water_um2_per_um3": {"400 to 700 nm": 7.0, "700 to 1350 nm": 4.7}, "mean_interband_ε2_from_800_to_2500_nm": 4.0}, "structure": {"cell": {"a": 4.034, "c": 11.42}, "sites": [["Sn", "1a", 0, 0, 0], ["Sn", "1b", 0, 0, 0.5], ["Sn", "2h", 0.5, 0.5, 0.2563], ["As", "1c", 0.5, 0.5, 0], ["As", "2g", 0, 0, 0.2513], ["P", "1d", 0.5, 0.5, 0.5]], "relaxed_in": "r²SCAN", "starting_structure": "a calculated one from the Alexandria database"}, "ground_state": {"method": "r²SCAN", "program": "dft", "energy_above_hull_meV_per_atom": 37, "magnetic_order": "none"}, "notes_on_the_results": {"notes": ["The mean ε₁ first rises through zero at 1.36 eV, but with an ε₂ of 8.9 that is too damped to count as a plasmon. The lowest zero that is sharp, or has little loss, is the plasmon at 16.12 eV.", "Up to 8 eV, the mean ε₂ of the transitions between bands has local peaks of 53 at 1.9 eV and 5.1 at 6.7 eV. It is already over 1 at 0.3 eV, the lowest energy that is looked at, so no onset is given. A clear window, in which it stays under 1 just above the plasmon, is looked for only where the plasmon lies under 5 eV.", "Between 0.5 and 5 eV, a small sphere of it in water absorbs with its most prominent peak at 1.33 eV, where its cross-section for each volume is 17 μm² per μm³ and ε is −4.2 + 8.1i for the polarisation that absorbs most. By 5 eV that cross-section has risen further, to 212. The sphere's plasmon needs ε₁ near −3.5 and a small ε₂."]}, "run_times": {"this_property": ["r²SCAN single point with independent-particle optics (8 atoms, 324 k-points, 162-point k-mesh for the optics, 108 bands, k·p interpolation between the k-points): 1.9 min on 4 vCPUs (AMD EPYC)."]}}